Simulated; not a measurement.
{"formula": "Sr3CoPtO6", "space_group": "C2/c", "property": "refractive index and optical absorption", "method": {"name": "r²SCAN+U by independent particles, moved to HSE06's gap, without excitons, local fields, phonons or spin–orbit coupling", "program": "dft", "known_error": "We have no test on magnets, and in our tests on 54 other crystals with direct gaps over 1.2 eV, it missed the refractive index measured below the gap by 3% on average."}, "notes": ["In a magnet one shift for all transitions is crude, and those within an ion's own shell, which colour many such crystals, are missing. If p, d or f levels of Pt form a band edge, spin–orbit coupling mixes them, which can brighten a weak or forbidden transition, though not one that parity forbids.", "Spin–orbit coupling, which is left out, narrows the band gap by an estimated 0.06 eV, and may move the onsets by as much.", "The onsets share the error of HSE06's gap. In our tests on 44 magnetic insulators of 3d metals, HSE06 missed the measured gap, mostly an edge of absorption, by 0.7 eV on average, and was usually too wide.", "Coordinates of k are in the reciprocal axes of the conventional cell.", "The remaining notes are on the crystal's structure and ground state.", "In our tests on oxides, the gap in r²SCAN with a U missed measured ones by 0.5 eV on average, and was about as often too wide as too narrow.", "r²SCAN+U can choose the wrong magnetic order, or give one to a crystal that really has none.", "With a U, an order of the d orbitals can distort a crystal far more than it really does."], "caution": "The crystal's structure or ground state is in some doubt; see the notes after the results.", "structure": {"cell": {"a": 9.334, "b": 9.603, "c": 6.679, "beta": 92.2}, "sites": [["Sr", "4e", 0, 0.1129, 0.25], ["Sr", "8f", 0.1836, 0.4312, 0.3859], ["Co", "4e", 0, 0.746, 0.25], ["Pt", "4c", 0.25, 0.25, 0], ["O", "8f", 0.0589, 0.3453, 0.0355], ["O", "8f", 0.1269, 0.0873, 0.9058], ["O", "8f", 0.2234, 0.3158, 0.7131]], "relaxed_in": "r²SCAN+U (U = 2.3 eV on Co)", "starting_structure": "a calculated one from the Materials Cloud three-dimensional crystals database, as copied in the data set Massive Atomic Diversity"}, "values": {"refractive_index_at_long_wavelengths": 2.06, "electronic_permittivity": 4.25, "refractive_index_at_589_nm": 2.11, "refractive_index_at_589_nm_by_polarisation": {"along b": 2.08, "at 34° from c": 2.08, "at 37° from a": 2.18}, "birefringence_at_long_wavelengths": 0.09, "birefringence_at_589_nm": 0.101, "abbe_number": 29, "onset_of_direct_absorption_at_1_per_μm_eV": 4.34, "onset_above_band_gap_eV": 0.28, "onset_of_direct_absorption_at_10_per_μm_eV": 4.82, "direct_absorption_at_589_nm_per_μm": 0, "efficiency_of_an_ideal_solar_cell_0.5_μm_thick_by_direct_absorption_percent": 0.0}, "ground_state": {"method": "r²SCAN+U", "program": "dft", "energy_above_hull_meV_per_atom": 0, "magnetic_order": "ferromagnetic", "kind_of_order_is_decided_in_this_method": false}, "notes_on_the_results": {"notes": ["Every transition is moved up by 1.19 eV, which makes the least direct gap 4.18 eV, as in HSE06. The band gap in HSE06 is 4.06 eV, and without a phonon or the flip of a spin nothing is absorbed between the two.", "The transition across r²SCAN+U's least direct gap, at the zone-boundary point k = (0.5, 0.5, −0.5), is forbidden or nearly so: its Kane energy 2|p|²/m is under 0.01 eV. The first transition at that point whose mean Kane energy is 1 eV or more lies 1.75 eV higher.", "The polarisations' onsets lie close together: their spread, from where one reaches 1 per μm to where all do, is 0.05 eV.", "Up to 11 eV, the mean ε₂, smoothed, has peaks of 5.1 at 6.2 eV and 7.0 at 7.5 eV.", "The remaining notes are on the crystal's structure and ground state.", "The crystal's relaxation began in space group R-3c with 22 atoms in the primitive cell, and didn't keep that symmetry.", "The magnetic order is undecided, since the lowest states are too close to rank with confidence.", "The gap depends on the order: in r²SCAN+U and on the same k-points, another state, with opposed spins and no net moment, has a gap that is 0.17 eV wider."]}, "run_times": {"this_property": ["HSE06 single point with band energies (22 atoms, 3×3×3 k-mesh, bands at 3 k-points, spin-polarised): 66 s on 16 vCPUs (AMD EPYC).", "r²SCAN+U single point with independent-particle optics, 2 runs (22 atoms, 128 k-points, spin-polarised): 58 s (1 k-point for the optics, 85 empty bands) and 16 min (115 empty bands) on 16 vCPUs (AMD EPYC).", "Together these used 4.9 vCPU-hours."]}}